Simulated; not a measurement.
{"formula": "Cu2ZnSiSe2S2", "space_group": "C2", "property": "point defect", "of": {"defect": "P on Si's site"}, "method": {"name": "r²SCAN supercell at one k-point, searched from several starting structures in PBEsol, corrected for its size, and set against HSE06's band edges", "program": "VASP 6.6.1, with our DFT code for the band edges and the permittivity, and pydefect 0.10.1 for the correction"}, "notes": ["Charges from +1 to −3 were calculated, in a supercell of 48 atoms whose images lie 10.1 Å apart. There, at one mean-value k-point, away from Γ, VASP relaxed 19 defect structures with PBEsol, and then, with r²SCAN, the best at each charge that the defect held. A relaxation stops, often at its first step in the second functional, once it is predicted to gain under 4 meV more in the first or 8 meV in the second, and that gain is counted. One that runs out of steps may have up to 50 meV left. The size correction (after Kumagai and Oba) uses a static permittivity of 9.2 to 10.2 by axis.", "The remaining notes are on the crystal's structure and ground state.", "r²SCAN puts Cu's and Ag's filled d levels too high, so such a compound's gap is typically 0.6 to 1.1 eV too narrow, and can close."], "caution": "Some of these results are doubtful; see the notes after them.", "structure": {"cell": {"a": 12.006, "b": 5.363, "c": 5.373, "beta": 116.04}, "sites": [["Cu", "4c", 0.2502, 0, 0.2811], ["Zn", "2a", 0, 0.4911, 0], ["Si", "2b", 0, 0.0148, 0.5], ["Se", "4c", 0.1277, 0.7682, 0.8631], ["S", "4c", 0.1204, 0.2381, 0.3859]], "relaxed_in": "r²SCAN", "starting_structure": "a calculated one from the Open Quantum Materials Database"}, "values": {"host_band_gap_eV": 2.06, "stable_charges": [1, 0, -1], "transition_levels": [{"charges": "+1/0", "above_valence_band_eV": 1.19, "below_conduction_band_eV": 0.86}, {"charges": "0/-1", "above_valence_band_eV": 1.46, "below_conduction_band_eV": 0.59}], "formation_energy_with_fermi_level_at_valence_band_top_eV": {"+1": 1.29, "0": 2.48, "-1": 3.94, "-2": 6.25, "-3": 8.88}, "formation_energy_with_fermi_level_in_mid_gap_eV": 2.32, "growth_for_these_energies": {"favours_the_defect": "most", "chemical_potentials_from_elements_at_0_K_eV": {"P": -0.33, "Si": -0.33}, "in_equilibrium_with": ["the phases into which the crystal would decompose, in its place", "solid Cu₄Si from our own calculations", "solid Cu₃SiSe₄ from OQMD", "solid SiSe₂ (structure by analogy)", "solid Cu₂P from Alexandria"]}, "unpaired_electrons": {"+1": 0, "0": 1, "-1": 0}, "capture_of_a_carrier": {"charge_before": 0, "captures": "hole", "zero_phonon_line_eV": 1.19, "relaxation_energy_eV": 0.37, "mean_phonon_energy_meV": 25, "huang_rhys_factor": 14.5, "classical_barrier_to_nonradiative_capture_eV": 0.46, "emission_peak_if_radiative_eV": 0.82, "emission_width_at_300_K_eV": 0.34}}, "ground_state": {"method": "r²SCAN", "program": "our DFT code", "energy_above_hull_meV_per_atom": 10, "magnetic_order": "none"}, "notes_on_the_results": {"notes": ["Aligned by the mean electrostatic potential, HSE06's valence-band top lies 0.66 eV below r²SCAN's, and its conduction-band bottom 0.15 eV above r²SCAN's, whose gap is 1.25 eV with the supercell's settings. Unless it is said below, a deep level stays put while those edges move, so its depth changes by that edge's shift.", "At a charge of +1, it has 2 S at 2.12 Å and 2 Se at 2.29 Å, where Si had 2 S at 2.16 Å and 2 Se at 2.30 Å. At a charge of 0, with one unpaired electron and 71% of the atoms' spin on one P, two S and two Se, it has 2 S at 2.26 Å and 2 Se at 2.39 Å, where Si had 2 S at 2.16 Å and 2 Se at 2.30 Å. At a charge of −1, it has 2 S at 2.42 Å and 2 Se at 2.46 Å, where Si had 2 S at 2.16 Å and 2 Se at 2.30 Å.", "These energies put the crystal 10 meV per atom above its competing phases of other formulas, which is within the functional's error, so it is taken as level with them, which narrows the chemical potentials' range or fixes them.", "At a charge of 0 the defect can capture a hole from the valence-band top, which frees 1.19 eV. The atoms then move, by 2.7 amu^½ Å in mass-weighted distance, and give 0.37 eV to phonons, so the emission peaks at 0.82 eV. Of that relaxation, 0.04 eV is the correction for the cell's size, mostly for the ions' polarisation beyond it. The motion and its forces are only those within the cell. By the forces that set off that motion, the phonons' mean energy is 25 meV, and so the Huang–Rhys factor is 15. That makes the band 0.23 eV wide at half its height in the cold, and 0.34 eV at 300 K. The two states' parabolas cross 0.46 eV up, which is the classical barrier to capture without light. Any error in HSE06's gap passes into these energies. Stiff modes rule the phonons' mean energy, so the Huang–Rhys factor is a lower bound. In our tests in GaN, this method's emission peaks were 0.15 to 0.9 eV too low.", "The size correction reaches 1.7 eV, so the energy at a charge of −3 is less sure. Only the nearest neighbours are listed, so longer bonds may be left out."], "on_the_method": {"known_error": "Twenty donors' levels were 0.15 eV from measured ones on average, but the seven deeper than 0.1 eV were 0.4 off and the worst 1.4; formation energies were 0.5 eV off for Schottky and Frenkel pairs, nearly all in halides, and a like calculation of neutral oxygen vacancies was 0.8 eV off."}}, "run_times": {"this_property": ["Our DFT code, r²SCAN single point (8 atoms, 60 k-points): 18 s on 4 vCPUs (AMD EPYC 7R13).", "Our DFT code, HSE06 single point with band energies (8 atoms, 5×5×5 k-mesh, bands at 2 k-points): 68 s on 16 vCPUs (AMD EPYC).", "Our DFT code, r²SCAN single point with band energies (8 atoms, 128 k-points, bands at 4 k-points): 18 s on 4 vCPUs (Intel Xeon 6975P-C).", "Our DFT code, r²SCAN DFPT Γ-point phonons, permittivity and Born charges with their ground state (8 atoms, 128 k-points, further k-points of its own for the field's response): 6 s on one H100 GPU.", "pydefect, finite-size charge corrections, 22 runs: 2 to 3 s each on 4 vCPUs, summing to 45 s.", "Its runs, timed or not, include those on the perfect crystal, and any on an element, but not those behind its hull of competing phases."]}}